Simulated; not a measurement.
{"formula": "C5H7N2O3PZn", "space_group": "P2_1/c", "property": "spin–orbit splittings at the band edges", "method": {"name": "r²SCAN with spin–orbit coupling", "program": "dft", "known_error": "In our tests on 11 semiconductors with no atom heavier than tellurium, r²SCAN's split-off energies were typically 5% under the measured ones (in Carrier and Wei, arXiv:cond-mat/0403409), while its gaps are usually too narrow, and its spin splittings have had only one test against measurement (Sakano et al., arXiv:1205.3005)."}, "notes": ["The bands, and so the gap, were made self-consistent with spin–orbit coupling, with no atom moved.", "The crystal has an inversion, which with time reversal keeps every level twofold, so no band's spins are split.", "Coordinates of k are in the reciprocal axes of the conventional cell.", "The remaining notes are on the crystal's structure and ground state.", "The gap in r²SCAN+rVV10 is typically 20 to 30% too narrow, by our tests."], "values": {"r²SCAN_gap_without_the_coupling_eV": 3.24, "r²SCAN_gap_with_the_coupling_eV": 3.24, "valence_top_at": "Γ", "conduction_bottom_at": "near k = (0.46, 0, 0)", "valence_spin_splitting_meV": 0, "valence_spin_splitting_coefficient_α_eV_Å": 0, "conduction_spin_splitting_meV": 0, "conduction_spin_splitting_coefficient_α_eV_Å": 0}, "structure": {"cell": {"a": 11.097, "b": 6.963, "c": 10.226, "beta": 111.78}, "sites": [["Zn", "4e", 0.1277, 0.0329, 0.2071], ["C", "4e", 0.2458, 0.6637, 0.1599], ["C", "4e", 0.3467, 0.5266, 0.1944], ["C", "4e", 0.3643, 0.6629, 0.862], ["C", "4e", 0.4562, 0.5512, 0.3127], ["C", "4e", 0.4658, 0.7096, 0.4006], ["P", "4e", 0.1494, 0.122, 0.9083], ["O", "4e", 0.0378, 0.0372, 0.7848], ["O", "4e", 0.1099, 0.165, 0.0342], ["O", "4e", 0.208, 0.199, 0.3688], ["N", "4e", 0.1412, 0.6459, 0.0405], ["N", "4e", 0.2567, 0.6817, 0.744], ["H", "4e", 0.0582, 0.7216, 0.0232], ["H", "4e", 0.1307, 0.5203, -0.012], ["H", "4e", 0.2498, -0.0146, 0.953], ["H", "4e", 0.3343, 0.096, 0.6257], ["H", "4e", 0.3655, 0.537, 0.9247], ["H", "4e", 0.4498, 0.2323, 0.0043], ["H", "4e", 0.4661, 0.5534, 0.6613]], "relaxed_in": "r²SCAN+rVV10", "starting_structure": "a measured one from the Crystallography Open Database"}, "ground_state": {"method": "r²SCAN+rVV10", "program": "dft", "energy_above_hull_meV_per_atom": 146, "magnetic_order": "none"}, "notes_on_the_results": {"notes": ["Without the coupling, neither edge is a threefold level that lies clear of the other bands, so no split-off energy is given.", "The remaining notes are on the crystal's structure and ground state.", "Its volume ends 6% smaller than in the measured structure from which it began. The calculation leaves out thermal and zero-point expansion."]}, "run_times": {"this_property": ["r²SCAN single point, 2 runs (76 atoms): 9 s (18 k-points) and 19 s (60 k-points) on 16 vCPUs (AMD EPYC).", "r²SCAN single point with band energies, 2 runs (76 atoms, 18 k-points): 20 s (bands at 21 k-points) and 38 s (bands at 59 k-points) on 16 vCPUs (AMD EPYC).", "r²SCAN+SOC single point with band energies (76 atoms, 18 k-points, with a search for the band edges over many further k-points): 44 s on 16 vCPUs (AMD EPYC).", "Together these used 35 vCPU-minutes."]}}